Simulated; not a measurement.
{"formula": "La2Rh3CuSi4", "space_group": "P-4m2", "property": "orbital make-up of the electronic states", "method": {"name": "r²SCAN, with Löwdin's projections of the states", "program": "our DFT code", "known_error": "In our tests on 61 crystals, our DFT code and VASP agreed within 0.05 eV on a centre and 1 point on a share nine times in ten, but another choice of orbitals often changes a share by 10 to 60% of itself, and typically moves a centre by 0.1 eV, or by 0.3 for an early metal's d and 0.7 for a metal's p."}, "notes": ["Our DFT code projects the states on free atoms' orbitals, made orthogonal by Löwdin's method, and our own script averages over energy, so counts and shares are approximate.", "A shell's centre is the mean energy of the middle 80% of its filled states, over all its element's atoms, and its marks are the means around their 10% and 90% points. Its count includes its share of the bonds, so a formally empty shell has one too.", "Energies are from the Fermi level, and states are counted down to −12 eV, or −17 for La 5d and Si 3p. A shell may have gaps between its marks, so its centre is a mean and needn't be a level. Weight in a distant band can pull a mark far out, and the centre too.", "Densities of states are of both spins, and are converged to about 5%, except beside narrow peaks and in dips. Those at the Fermi level are averaged over about 0.1 eV, so beside a steep edge they take in its tail.", "The rest of the states lies in shells that aren't named, such as most elements' outer s, or in no orbital, as between the atoms. Most metals' empty p shells aren't projected on, so their neighbours' counts and shares take in part of that weight.", "The d shell of La is wide enough to take in part of the neighbours' states, so its weight in the filled states and at the Fermi level can be too high.", "The f shell of La is empty in the free atom, so its count is mixed in from other states, and its weight in the filled states and at the Fermi level depends much on the projection."], "structure": {"cell": {"a": 4.233, "c": 9.803}, "sites": [["La", "2g", 0, 0.5, 0.2516], ["Rh", "1a", 0, 0, 0], ["Rh", "2g", 0, 0.5, 0.6235], ["Cu", "1b", 0.5, 0.5, 0], ["Si", "1c", 0.5, 0.5, 0.5], ["Si", "1d", 0, 0, 0.5], ["Si", "2g", 0, 0.5, 0.8731]], "relaxed_in": "r²SCAN", "starting_structure": "a calculated one from the Alexandria database"}, "values": {"filled_shells": {"La 5d": {"electrons_per_atom": 2.2, "centre_eV": -2.74, "lower_mark_eV": -7.8, "upper_mark_eV": -0.3}, "La 4f": {"electrons_per_atom": 0.2, "centre_eV": -1.98, "lower_mark_eV": -5.4, "upper_mark_eV": -0.2}, "Rh 4d": {"electrons_per_atom": 8.4, "centre_eV": -2.91, "lower_mark_eV": -5.0, "upper_mark_eV": -1.1}, "Cu 3d": {"electrons_per_atom": 9.7, "centre_eV": -3.51, "lower_mark_eV": -4.4, "upper_mark_eV": -2.5}, "Si 3p": {"electrons_per_atom": 2.8, "centre_eV": -3.32, "lower_mark_eV": -6.5, "upper_mark_eV": -0.5}}, "states_at_the_fermi_level_per_eV_per_atom": 0.67, "mean_states_per_eV_per_atom_in_ranges_from_the_fermi_level": {"−1.5 to 0 eV": 0.62, "−0.3 to 0 eV": 0.7, "0 to 0.3 eV": 0.57, "0 to 1.5 eV": 0.4}, "shares_at_the_fermi_level_percent": {"Si 3p": 31, "Rh 4d": 29, "La 5d": 24, "La 4f": 3, "Cu 3d": 2, "the rest": 11}, "states_at_the_fermi_level_per_eV_per_atom_of_its_element": {"La 5d": 0.82, "La 4f": 0.096, "Rh 4d": 0.65, "Cu 3d": 0.17, "Si 3p": 0.52}}, "ground_state": {"method": "r²SCAN", "program": "our DFT code", "energy_above_hull_meV_per_atom": 88, "magnetic_order": "none"}, "notes_on_the_results": {"notes": ["Within 1.5 eV of the Fermi level the density of states, per eV and atom and averaged over about 0.1 eV, is highest (0.75) at −0.55 eV. Within 1.5 eV of the Fermi level it is lowest (0.25) at the upper end of that range."]}, "run_times": {"this_property": ["Our DFT code, r²SCAN single point with density of states (10 atoms, 324 k-points, 1,792-point k-mesh for the density of states): 30 s on 16 vCPUs (AMD EPYC)."]}}